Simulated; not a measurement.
{"formula": "Sc4Co2CuZn", "space_group": "R-3m", "property": "Bader charges", "method": {"name": "r²SCAN, with Bader's analysis of the density", "program": "our DFT code", "known_error": "In our tests on over 100 crystals, our DFT code's and VASP's mean charges of an element differed by 0.01 e in the median, and by about 0.3 e at most, in perchlorates, where our DFT code's match a calculation with all the electrons."}, "notes": ["A Bader charge is not an oxidation state: in a salt it's usually smaller, and in an alloy it also counts how the atoms share the space.", "Our own script averages the atoms' charges, and gives any maximum of the density on a bond between two like atoms of a non-metal or metalloid to those atoms.", "Electrons between the atoms, as in an electride, count as an atom's unless the density has a maximum there.", "The remaining notes are on the crystal's structure and ground state.", "r²SCAN puts the magnetic metals Cr, Fe and Co too low in energy beside many of their compounds, so one that has been made can seem unstable, most of all where that element is among its competing phases.", "r²SCAN can give a metal moments that are too large, or that the real one lacks, and can choose the wrong order."], "values": {"mean_charges_e": {"Sc": 1.45, "Co": -1.52, "Cu": -1.47, "Zn": -1.28}, "mean_basin_volumes_Å3": {"Sc": 11.4, "Co": 22.4, "Cu": 21.5, "Zn": 21.7}}, "structure": {"cell": {"a": 4.554, "c": 22.293}, "sites": [["Sc", "6c", 0, 0, 0.1235], ["Sc", "6c", 0, 0, 0.3736], ["Co", "6c", 0, 0, 0.249], ["Cu", "3a", 0, 0, 0], ["Zn", "3b", 0, 0, 0.5]], "relaxed_in": "r²SCAN", "starting_structure": "a calculated one from the Alexandria database"}, "ground_state": {"method": "r²SCAN", "program": "our DFT code", "energy_above_hull_meV_per_atom": 46, "magnetic_order": "ferromagnetic"}, "run_times": {"this_property": ["Our DFT code, r²SCAN single point with Bader charges (8 atoms, 864 k-points, spin-polarised): 29 s on 16 vCPUs (AMD EPYC)."]}}